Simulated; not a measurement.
{"formula": "Cs2LiPa2Se6", "space_group": "C2/m", "property": "electric field gradients and quadrupole couplings", "method": {"name": "r²SCAN+rVV10", "program": "dft", "known_error": "In our tests on 74 crystals, none a known magnet or with a U, 83 quadrupole couplings lay typically 10% from the measured ones, but small ones can be far off, and in four salts with nearly degenerate d orbitals Fe's Mössbauer splittings were mostly 1.6 to 3 times too large."}, "notes": ["The gradients are for atoms at rest. Vzz is the tensor's principal value of largest size. A coupling is the size of eQVzz/h, for the isotope's tabulated quadrupole moment Q (Stone, IAEA, INDC(NDS)-0833, 2021). A site's number counts its element's sites in the structure's order.", "Spin–orbit coupling is left out, which can move the gradients at and beside Pa. In our tests it moved some heavy elements' by next to nothing, and Bi's in Bi₂Se₃ by over half.", "The gradients are those of the magnetic state, whose order, uneven filling of the orbitals or slight distortion can give a site a gradient or an asymmetry that the structure's symmetry forbids. Where it makes a site's atoms differ, the largest is given. An NQR line leaves out the hyperfine field of that order, which would split it.", "The remaining notes are on the crystal's structure and ground state.", "Few compounds of Pa have been made, so a missing competing phase is likelier than usual.", "A partly filled 5f shell has several states in r²SCAN, and a calculation can end in one that is up to 0.1 eV per atom above the lowest, with another gap and another ranking of the magnetic orders.", "r²SCAN puts the filled 5f levels of protactinium too high and the empty ones too low, so the real gap may be much wider than r²SCAN's.", "The ground state's two gaps alone don't show whether spin–orbit coupling has inverted the bands.", "With spin–orbit coupling a gap in r²SCAN+rVV10 is usually too narrow, unless the bands are inverted, so it needn't be nearer the real one than the gap without.", "r²SCAN+rVV10 can choose the wrong magnetic order, or give one to a crystal that really has none."], "caution": "Some of these results are doubtful; see the notes after them.", "values": {"sites": {"Cs": {"Vzz_1e21_V_per_m2": -11.8, "asymmetry": 0.13, "isotope": "133Cs", "quadrupole_coupling_size_MHz": 0.976, "highest_NQR_line_MHz": 0.209}, "Li": {"Vzz_1e21_V_per_m2": 0.022, "asymmetry": 0.04, "Vzz_axis": "along c", "isotope": "7Li", "quadrupole_coupling_size_MHz": 0.021, "highest_NQR_line_MHz": 0.011}, "Pa": {"Vzz_1e21_V_per_m2": null}, "Se1": {"Vzz_1e21_V_per_m2": 3.67, "asymmetry": 0.11}, "Se2": {"Vzz_1e21_V_per_m2": 1.61, "asymmetry": 0.81}}}, "structure": {"cell": {"a": 7.233, "b": 12.336, "c": 8.721, "beta": 104.4}, "sites": [["Cs", "4g", 0, 0.1627, 0], ["Li", "2c", 0, 0, 0.5], ["Pa", "4h", 0, 0.3367, 0.5], ["Se", "4i", 0.2901, 0, 0.311], ["Se", "8j", 0.229, 0.173, 0.6807]], "relaxed_in": "r²SCAN+rVV10", "starting_structure": "a calculated one from the Alexandria database"}, "ground_state": {"method": "r²SCAN+rVV10", "program": "dft", "energy_above_hull_meV_per_atom": 49, "magnetic_order": "ferromagnetic", "kind_of_order_is_decided_in_this_method": false}, "notes_on_the_results": {"notes": ["In 10²¹ V/m², Vzz comes out as +14.0 (asymmetry 0.33) at Pa. That isn't given as a value, since the f shell may be partly filled, and this calculation can't be relied on for which of its orbitals are filled.", "Where the asymmetry is near 1, Vzz's sign and axis say little.", "The remaining notes are on the crystal's structure and ground state.", "The ground state's moments on protactinium are the spins alone, without the orbital moments that spin–orbit coupling brings. The real moments on protactinium, and their order, may be quite different, or they may vanish.", "The magnetic order is undecided, since the lowest states are too close to rank with confidence."]}, "run_times": {"this_property": ["r²SCAN+rVV10 single point with electric field gradients (11 atoms, 100 k-points, spin-polarised): 73 s on 16 vCPUs (Intel Xeon)."]}}